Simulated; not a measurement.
{"material": "amorphous SiO₂/largely crystalline HfO₂ with an oxide layer of 75% Pm and 25% Ce", "family": "dipole layers between amorphous silica and largely crystalline hafnia", "design": {"dopant": "Ce", "codopant": "Pm", "share": 75}, "added_cations_1e14_per_cm2": {"Ce": 1.81, "Pm": 5.44}, "method": "Learned potentials made this structure. NEP89 quenched the two films, and PET-MAD relaxed them, and then, with every mass set to 25 u, melted the middle of the stack at 5000 K, held it at 3200 K for 4.5 ps, cooled it to 1400 K in 9 ps and then to 100 K, and relaxed it. r²SCAN in our DFT code at 500 eV (PAW, Γ point, dipole correction) then relaxed it for up to 12 steps, towards 0.12 eV/Å. Atoms tagged 0 stayed where the potentials put them, and those tagged 2 moved as one body. The undoped stacks' and crystalline oxides' values were calculated beforehand in our DFT code, with the same PAW files. A threshold shift is the vacuum step of a blank, which is the same stack with a layer of HfO₂, less this stack's. The learned potential is poor for open 4f shells, so it melted La in place of Pm, and only the DFT relaxation tells the two apart. There Pm is trivalent, with its 4f electrons held in the core, so their levels are left out of the gap.", "check_against_measurements": "This method missed its check: for six elements, differences between mean shifts were 0.32 V off, where 0.25 was allowed and predicting no change gives 0.44. That supports a large change's direction, and not its size. The other quantities are unchecked. No measured shift was compared for Ce. No measured shift was compared for Pm.", "limits": "There is no silicon channel, gate metal or fixed charge, and the layer was put at the interface by hand. The potentials have no explicit long-range electrostatics. PET-MAD's energies favour large dipoles more than r²SCAN's do, so it probably exaggerates differences between layers. The slab's free faces can set its gap. The melt's height is fixed by an assumed volume for each oxide, which the added thickness mostly repeats.", "note": "This is one small glass. Its step scatters from glass to glass by 0.6 to 1.2 V, depending on the layer, so only the mean of many is a prediction. A state's shares are as our DFT code divides it among the atoms, and another division would give other shares.", "caution": "Some of these results are doubtful; see the notes after them.", "zero_of_the_shifts": "The blank only adds HfO₂ to HfO₂, which should shift nothing, yet its vacuum step lies 0.26 ± 0.05 V from that of the stack with no layer, for an unknown cause. So the zero of these shifts is unsure by about that much, and those from the blank were mostly more negative than the measured ones.", "threshold_shift_of_all_cells_V": {"mean": -0.546, "standard_error": 0.064, "cells": 127, "mean_from_the_stack_with_no_layer": -0.279}, "r2SCAN": {"vacuum_step_hafnia_less_silica_eV": -0.115, "slab_gap_eV": 2.048, "highest_filled_state_shares": {"O": 0.9, "Si": 0.0, "Hf": 0.02, "Pm": 0.03, "Ce": 0.05}, "lowest_empty_state_shares": {"O": 0.06, "Si": 0.0, "Hf": 0.0, "Pm": 0.0, "Ce": 0.93}, "threshold_shift_V": -1.714, "largest_force_left_eV_per_angstrom": 0.096, "dopants": {"Ce": {"effective_coordination_number": 6.06, "oxygen_bond_angstrom": 2.289, "share_of_its_oxygens_on_Si": 0.15, "share_of_its_oxygens_on_Hf": 0.69}, "Pm": {"effective_coordination_number": 5.73, "oxygen_bond_angstrom": 2.385, "share_of_its_oxygens_on_Si": 0.54, "share_of_its_oxygens_on_Hf": 0.39}}, "Si_O_Si_bridges": 43, "oxygens_on_one_Si": 10, "O_O_bonds": 0}, "structure_from_the_learned_potentials": {"cell_angstrom": [10.5, 10.5, 29.0], "elements": "O O Si O O Si O O O O Si Si O Si O O Si Si Si O Si O O O Si Si O O O O Si Si O O O O Si O O O O O Si O Si Si O Si O O O O Si O O O O O O O O Si O Si Si Si O O Si O O O O O Hf O O O O O O Hf Hf Hf Hf O Hf Hf O O O O O O O Hf O Hf O O O O O O Hf O Hf Hf O O Hf O Hf O O O O O Hf Hf Hf O O Hf O O O Hf O O O Hf Hf O O Hf O O O O Hf Hf O O Pm O O Pm O O O O Pm O O O Ce Pm O O O Pm Ce Pm O", "tags": "100111001101111001110010100101000110100000010100001100010110011111110101211221212111122111112222212112211222112221221111111122221112212212112222111111111111111111111", "positions_angstrom": [[7.279, 5.436, 10.704], [4.109, 6.675, 7.205], [1.584, 4.051, 7.729], [9.12, 9.264, 11.937], [8.149, 4.308, 15.354], [1.845, 3.009, 10.37], [2.352, 7.379, 5.452], [8.678, 5.124, 7.346], [2.475, 1.786, 9.597], [8.789, 3.38, 9.441], [1.629, 8.667, 6.173], [8.202, 5.6, 11.989], [0.696, 7.669, 12.841], [1.865, 8.547, 9.42], [6.373, 2.494, 11.993], [1.655, 8.47, 7.799], [7.398, 9.168, 8.262], [3.736, 7.279, 11.436], [8.157, 10.309, 11.144], [2.609, 3.446, 11.747], [3.836, 0.393, 6.03], [2.869, 3.189, 7.261], [5.073, 6.085, 16.327], [0.127, 3.354, 7.564], [3.853, 7.189, 16.396], [7.943, 5.652, 5.982], [7.91, 9.407, 5.162], [0.436, 8.553, 10.234], [6.96, 10.434, 7.342], [2.655, 7.356, 10.196], [5.672, 6.67, 7.625], [6.789, 10.482, 5.721], [5.194, 10.15, 5.48], [2.837, 9.817, 9.642], [8.902, 8.441, 15.024], [5.534, 3.272, 6.387], [10.201, 8.081, 11.632], [0.074, 8.82, 5.685], [6.182, 8.06, 8.321], [6.534, 6.389, 6.294], [7.602, 4.289, 5.109], [2.514, 9.981, 5.778], [3.943, 3.288, 6.031], [3.976, 8.389, 12.515], [9.007, 8.393, 5.888], [5.573, 1.15, 11.719], [3.984, 0.674, 7.636], [2.973, 6.073, 6.199], [8.116, 2.613, 7.012], [3.692, 1.853, 5.277], [0.365, 2.798, 10.996], [1.754, 4.275, 9.355], [9.042, 3.619, 7.86], [3.614, 4.779, 5.377], [7.008, 1.477, 5.076], [5.137, 6.895, 10.696], [8.846, 6.849, 5.335], [4.029, 8.673, 15.807], [8.968, 4.061, 12.022], [8.65, 8.45, 7.486], [5.913, 5.393, 8.593], [3.611, 0.671, 9.236], [8.786, 1.316, 11.14], [9.228, 2.849, 10.897], [3.919, 4.363, 12.165], [5.778, 5.503, 10.202], [9.463, 6.573, 11.453], [4.848, 4.345, 10.842], [7.038, 2.917, 5.846], [7.929, 9.714, 9.662], [1.665, 5.462, 6.951], [4.869, 0.949, 10.22], [0.508, 5.962, 23.917], [6.547, 7.442, 18.171], [2.62, 4.177, 19.784], [8.149, 7.703, 21.908], [5.428, 0.708, 22.104], [1.529, 5.911, 19.898], [8.193, 2.451, 23.863], [4.025, 9.39, 20.121], [0.503, 2.462, 23.922], [5.352, 5.854, 18.638], [2.647, 7.73, 19.784], [0.001, 6.046, 18.523], [9.921, 4.094, 16.06], [0.501, 9.465, 23.924], [6.901, 4.203, 23.49], [7.854, 7.704, 19.813], [5.012, 2.754, 16.277], [4.065, 2.485, 20.185], [9.196, 7.754, 18.322], [1.222, 4.12, 17.847], [8.149, 4.2, 21.905], [8.193, 9.448, 23.869], [5.428, 4.208, 22.1], [1.651, 7.713, 23.495], [0.178, 0.71, 22.106], [2.737, 0.704, 19.785], [2.898, 7.719, 21.908], [1.526, 2.524, 19.996], [9.271, 9.432, 20.305], [8.148, 0.7, 21.91], [5.428, 7.711, 22.102], [9.294, 2.459, 20.206], [5.321, 2.481, 18.331], [0.176, 7.712, 22.108], [4.313, 2.458, 22.389], [6.899, 7.703, 23.493], [6.513, 4.253, 18.206], [6.66, 0.888, 17.946], [1.649, 0.713, 23.498], [8.198, 5.947, 23.863], [9.564, 2.457, 22.392], [9.263, 4.247, 18.219], [5.752, 2.456, 23.917], [2.944, 9.464, 23.868], [6.747, 2.454, 19.946], [6.771, 9.476, 19.795], [7.896, 4.178, 19.775], [0.091, 9.47, 18.67], [0.054, 2.33, 18.53], [7.571, 6.049, 13.35], [3.199, 5.866, 12.195], [7.823, 0.722, 19.807], [2.899, 4.211, 21.904], [2.949, 5.963, 23.858], [2.946, 2.466, 23.866], [9.566, 5.957, 22.391], [4.031, 0.81, 18.206], [10.059, 6.136, 16.442], [4.054, 5.99, 20.248], [9.562, 9.46, 22.395], [6.898, 0.703, 23.495], [7.345, 0.84, 14.621], [5.755, 5.956, 23.914], [4.316, 5.96, 22.386], [9.311, 5.959, 20.215], [0.178, 4.208, 22.106], [1.54, 9.422, 20.121], [1.265, 0.688, 18.383], [1.654, 4.21, 23.493], [4.312, 9.46, 22.393], [5.751, 9.456, 23.921], [2.899, 0.717, 21.911], [5.436, 9.503, 13.993], [3.86, 7.433, 18.069], [9.203, 0.601, 18.373], [0.839, 5.208, 12.631], [2.548, 6.431, 15.834], [0.851, 4.308, 14.594], [4.627, 0.836, 12.993], [0.02, 9.728, 16.593], [3.171, 4.103, 15.946], [6.685, 10.361, 11.82], [10.054, 2.185, 16.505], [4.344, 4.04, 13.653], [5.39, 9.518, 17.991], [6.449, 2.977, 14.354], [6.637, 9.202, 16.214], [6.78, 5.905, 20.129], [3.924, 4.248, 18.238], [0.668, 7.998, 15.391], [8.516, 0.011, 16.087], [7.664, 6.789, 15.858], [1.229, 7.76, 18.188]]}, "structure_after_r2SCAN": {"cell_angstrom": [10.5, 10.5, 29.0], "elements": "O O Si O O Si O O O O Si Si O Si O O Si Si Si O Si O O O Si Si O O O O Si Si O O O O Si O O O O O Si O Si Si O Si O O O O Si O O O O O O O O Si O Si Si Si O O Si O O O O O Hf O O O O O O Hf Hf Hf Hf O Hf Hf O O O O O O O Hf O Hf O O O O O O Hf O Hf Hf O O Hf O Hf O O O O O Hf Hf Hf O O Hf O O O Hf O O O Hf Hf O O Hf O O O O Hf Hf O O Pm O O Pm O O O O Pm O O O Ce Pm O O O Pm Ce Pm O", "tags": "100111001101111001110010100101000110100000010100001100010110011111110101211221212111122111112222212112211222112221221111111122221112212212112222111111111111111111111", "positions_angstrom": [[7.364, 5.362, 10.599], [4.109, 6.675, 7.205], [1.584, 4.051, 7.729], [9.185, 9.183, 11.894], [8.164, 4.096, 14.944], [1.863, 2.985, 10.338], [2.352, 7.379, 5.452], [8.678, 5.124, 7.346], [2.516, 1.776, 9.58], [8.792, 3.318, 9.424], [1.629, 8.667, 6.173], [8.268, 5.565, 11.888], [0.81, 7.528, 12.724], [1.93, 8.533, 9.403], [6.62, 2.464, 11.761], [1.655, 8.47, 7.799], [7.398, 9.168, 8.262], [3.803, 7.268, 11.378], [8.235, 10.254, 11.121], [2.623, 3.464, 11.692], [3.836, 0.393, 6.03], [2.869, 3.189, 7.261], [5.251, 5.845, 15.86], [0.127, 3.354, 7.564], [4.016, 6.92, 15.93], [7.943, 5.652, 5.982], [7.91, 9.407, 5.162], [0.509, 8.517, 10.209], [6.96, 10.434, 7.342], [2.771, 7.332, 10.095], [5.672, 6.67, 7.625], [6.789, 10.482, 5.721], [5.194, 10.15, 5.48], [2.875, 9.815, 9.638], [9.1, 8.229, 14.652], [5.534, 3.272, 6.387], [10.27, 8.006, 11.582], [0.074, 8.82, 5.685], [6.182, 8.06, 8.321], [6.534, 6.389, 6.294], [7.602, 4.289, 5.109], [2.514, 9.981, 5.778], [3.943, 3.288, 6.031], [4.023, 8.448, 12.381], [9.007, 8.393, 5.888], [5.715, 1.168, 11.584], [3.984, 0.674, 7.636], [2.973, 6.073, 6.199], [8.116, 2.613, 7.012], [3.692, 1.853, 5.277], [0.385, 2.804, 10.945], [1.773, 4.275, 9.345], [9.042, 3.619, 7.86], [3.614, 4.779, 5.377], [7.008, 1.477, 5.076], [5.238, 6.847, 10.733], [8.846, 6.849, 5.335], [4.142, 8.448, 15.434], [9.048, 4.053, 11.98], [8.65, 8.45, 7.486], [5.913, 5.393, 8.593], [3.648, 0.661, 9.23], [8.932, 1.226, 11.127], [9.234, 2.798, 10.887], [3.95, 4.364, 12.086], [5.838, 5.458, 10.194], [9.541, 6.511, 11.343], [4.887, 4.292, 10.779], [7.038, 2.917, 5.846], [8.0, 9.697, 9.628], [1.665, 5.462, 6.951], [4.954, 0.95, 10.125], [0.652, 5.64, 23.42], [6.702, 7.131, 17.699], [2.746, 3.875, 19.317], [8.292, 7.381, 21.412], [5.571, 0.386, 21.607], [1.653, 5.598, 19.402], [8.336, 2.129, 23.366], [4.169, 9.061, 19.628], [0.646, 2.14, 23.426], [5.493, 5.537, 18.153], [2.783, 7.41, 19.299], [0.122, 5.731, 18.046], [9.948, 3.811, 15.597], [0.644, 9.143, 23.427], [7.044, 3.88, 22.993], [8.005, 7.391, 19.329], [5.003, 2.436, 15.866], [4.184, 2.176, 19.684], [9.328, 7.465, 17.812], [1.333, 3.813, 17.31], [8.292, 3.878, 21.408], [8.336, 9.126, 23.372], [5.571, 3.886, 21.603], [1.794, 7.391, 22.998], [0.321, 0.388, 21.61], [2.858, 0.396, 19.299], [3.042, 7.397, 21.411], [1.64, 2.237, 19.498], [9.411, 9.114, 19.813], [8.292, 0.378, 21.414], [5.571, 7.389, 21.605], [9.419, 2.141, 19.7], [5.417, 2.152, 17.87], [0.319, 7.39, 21.611], [4.456, 2.136, 21.893], [7.042, 7.381, 22.996], [6.627, 3.914, 17.726], [6.754, 0.579, 17.506], [1.792, 0.39, 23.001], [8.341, 5.625, 23.367], [9.707, 2.135, 21.895], [9.382, 3.943, 17.73], [5.895, 2.134, 23.42], [3.087, 9.142, 23.371], [6.868, 2.144, 19.497], [6.914, 9.156, 19.327], [8.01, 3.853, 19.29], [0.23, 9.172, 18.192], [0.169, 2.02, 18.031], [7.575, 6.104, 13.178], [3.232, 5.86, 12.122], [7.949, 0.418, 19.323], [3.042, 3.889, 21.407], [3.092, 5.641, 23.362], [3.09, 2.144, 23.369], [9.709, 5.635, 21.894], [4.142, 0.464, 17.734], [10.132, 5.848, 15.972], [4.19, 5.678, 19.762], [9.705, 9.138, 21.898], [7.041, 0.381, 22.998], [7.37, 0.695, 14.311], [5.898, 5.634, 23.417], [4.459, 5.637, 21.889], [9.445, 5.654, 19.717], [0.321, 3.885, 21.609], [1.681, 9.105, 19.623], [1.389, 0.402, 17.914], [1.797, 3.888, 22.996], [4.455, 9.138, 21.896], [5.894, 9.134, 23.424], [3.042, 0.395, 21.414], [5.445, 9.552, 13.822], [4.003, 7.123, 17.607], [9.325, 0.282, 17.878], [0.898, 5.127, 12.375], [2.709, 6.165, 15.372], [0.966, 4.08, 14.222], [4.771, 0.993, 12.876], [0.241, 9.497, 16.142], [3.178, 3.871, 15.59], [6.731, 10.302, 11.726], [10.11, 1.888, 16.002], [4.453, 3.979, 13.52], [5.522, 9.188, 17.568], [6.452, 2.792, 14.144], [6.764, 8.897, 15.707], [6.912, 5.585, 19.642], [4.024, 3.984, 17.756], [0.794, 7.663, 15.146], [8.713, -0.273, 15.576], [7.785, 6.618, 15.488], [1.358, 7.444, 17.679]]}, "notes_on_the_results": {"known_limit": "Where our DFT code holds a lanthanide's 4f shell in the core, it uses pslibrary's PAW files with an added f projector. That projector was set by agreement with VASP, so a repeat in VASP isn't wholly independent. "}, "run_times": ["melt and quench of 2 cells with the learned potential PET-MAD, 64 runs (165 atoms): 2,588 to 6,067 s each on 4 vCPUs (AMD EPYC, Intel Xeon).", "r²SCAN relaxation in our DFT code, 128 runs (165 atoms): 529 to 2,604 s each on 16 vCPUs (AMD EPYC, Intel Xeon).", "HSE06 single point in our DFT code, 4 runs (165 atoms): 817 to 1,322 s each on 16 vCPUs (AMD EPYC, Intel Xeon)."]}